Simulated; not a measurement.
{"formula": "Mn2Pd8Te", "space_group": "C2/m", "property": "Bader charges", "method": {"name": "r²SCAN, with Bader's analysis of the density", "program": "our DFT code", "known_error": "In our tests on over 100 crystals, our DFT code's and VASP's mean charges of an element differed by 0.01 e in the median, and by about 0.3 e at most, in perchlorates, where our DFT code's match a calculation with all the electrons."}, "notes": ["Sites are numbered by element in the order of the structure's list, and are given only where an element's atoms differ by 0.05 e or more.", "A Bader charge is not an oxidation state: in a salt it's usually smaller, and in an alloy it also counts how the atoms share the space.", "Our own script averages the atoms' charges, and gives any maximum of the density on a bond between two like atoms of a non-metal or metalloid to those atoms.", "Electrons between the atoms, as in an electride, count as an atom's unless the density has a maximum there.", "The values leave out spin–orbit coupling.", "The remaining notes are on the crystal's structure and ground state.", "r²SCAN can give a metal moments that are too large, or that the real one lacks, and can choose the wrong order."], "structure": {"cell": {"a": 14.127, "b": 4.084, "c": 6.108, "beta": 103.78}, "sites": [["Mn", "4i", 0.2778, 0, 0.3517], ["Pd", "4i", 0.0965, 0, 0.4608], ["Pd", "4i", 0.1788, 0, 0.9178], ["Pd", "4i", 0.3473, 0, 0.7893], ["Pd", "4i", 0.4569, 0, 0.2679], ["Te", "2a", 0, 0, 0]], "relaxed_in": "r²SCAN", "starting_structure": "a calculated one from the Alexandria database"}, "values": {"mean_charges_e": {"Mn": 0.92, "Pd": -0.27, "Te": 0.34}, "charges_of_unlike_sites_e": {"Pd1": -0.29, "Pd2": -0.28, "Pd3": -0.34, "Pd4": -0.18}, "mean_basin_volumes_Å3": {"Mn": 11.1, "Pd": 16.3, "Te": 18.6}}, "ground_state": {"method": "r²SCAN", "program": "our DFT code", "energy_above_hull_meV_per_atom": 39, "magnetic_order": "antiferromagnetic"}, "run_times": {"this_property": ["Our DFT code, r²SCAN single point with Bader charges (22 atoms, 252 k-points, spin-polarised): 1.8 min on 16 vCPUs (AMD EPYC)."]}}